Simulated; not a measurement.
{"formula": "ZrCrSi", "space_group": "Pnma", "property": "electric field gradients and quadrupole couplings", "method": {"name": "r²SCAN", "program": "dft", "known_error": "In our tests on 74 crystals, none a known magnet or with a U, 83 quadrupole couplings lay typically 10% from the measured ones, but small ones can be far off, and in four salts with nearly degenerate d orbitals Fe's Mössbauer splittings were mostly 1.6 to 3 times too large."}, "notes": ["The gradients are for atoms at rest. Vzz is the tensor's principal value of largest size. A coupling is the size of eQVzz/h, for the isotope's tabulated quadrupole moment Q (Stone, IAEA, INDC(NDS)-0833, 2021).", "The gradients are those of the magnetic state, whose order, uneven filling of the orbitals or slight distortion can give a site a gradient or an asymmetry that the structure's symmetry forbids. Where it makes a site's atoms differ, the largest is given. An NQR line leaves out the hyperfine field of that order, which would split it.", "The remaining notes are on the crystal's structure and ground state.", "A real form can lie above another if it is made at high pressure or temperature. DFT can also misrank two forms, as r²SCAN puts rutile above anatase, and hcp Co above bcc.", "r²SCAN puts the magnetic metals Cr, Fe and Co too low in energy beside many of their compounds, so one that has been made can seem unstable, most of all where that element is among its competing phases.", "r²SCAN can give a metal moments that are too large, or that the real one lacks, and can choose the wrong order.", "r²SCAN's large moments on Cr made several metals' volumes over 5% too large in our tests."], "caution": "Some of these results are doubtful; see the notes after them.", "structure": {"cell": {"a": 6.721, "b": 3.7, "c": 7.93}, "sites": [["Zr", "4c", 0.0324, 0.25, 0.1709], ["Cr", "4c", 0.1309, 0.25, 0.5586], ["Si", "4c", 0.2632, 0.25, 0.8643]], "relaxed_in": "r²SCAN", "starting_structure": "a calculated one from the Materials Project"}, "values": {"sites": {"Zr": {"Vzz_1e21_V_per_m2": -0.98, "asymmetry": 0.46, "isotope": "91Zr", "quadrupole_coupling_size_MHz": 4.15, "highest_NQR_line_MHz": 1.2}, "Cr": {"Vzz_1e21_V_per_m2": 1.25, "asymmetry": 0.29, "Vzz_axis": "along b", "isotope": "53Cr", "quadrupole_coupling_size_MHz": 4.53, "highest_NQR_line_MHz": 2.3}, "Si": {"Vzz_1e21_V_per_m2": 0.55, "asymmetry": 0.16}}}, "ground_state": {"method": "r²SCAN", "program": "dft", "energy_above_hull_meV_per_atom": 25, "magnetic_order": "antiferromagnetic"}, "notes_on_the_results": {"notes": ["By Löwdin's projections, Cr's d orbitals hold 5.06 electrons, and dxy + dx²−y² − (dxz + dyz)/2 − dz² is −0.06, with z along the axis of Vzz. These counts move charge from anions to cations, so they compare only between sites with like neighbours, and to about 0.03 electron. A positive imbalance makes Vzz more positive, but uneven p orbitals, which aren't counted, often outweigh it.", "At Zr and Si, a coarser mesh of k-points may change the gradient by up to a quarter, or by 0.04 × 10²¹ V/m² where it is small.", "The remaining notes are on the crystal's structure and ground state.", "The crystal lies 25 meV per atom above another structure of this formula, one built by analogy with a form of ZrVSi, in space group P4/nmm."]}, "run_times": {"this_property": ["r²SCAN single point with electric field gradients, 2 runs (12 atoms, spin-polarised): 30 s (480 k-points) and 74 s (924 k-points) on 16 vCPUs (AMD EPYC).", "r²SCAN single point (12 atoms, 480 k-points, spin-polarised): 28 s on 16 vCPUs (AMD EPYC).", "Together these used 35 vCPU-minutes."]}}